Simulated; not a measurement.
{"formula": "LiYPaSe4", "space_group": "Imma", "property": "orbital make-up of the electronic states", "method": {"name": "r²SCAN+rVV10, with Löwdin's projections of the states", "program": "our DFT code", "known_error": "In our tests on 61 crystals, our DFT code and VASP agreed within 0.05 eV on a centre and 1 point on a share nine times in ten, but another choice of orbitals often changes a share by 10 to 60% of itself, and typically moves a centre by 0.1 eV, or by 0.3 for an early metal's d and 0.7 for a metal's p."}, "notes": ["Our DFT code projects the states on free atoms' orbitals, made orthogonal by Löwdin's method, and our own script averages over energy, so counts and shares are approximate.", "A shell's centre is the mean energy of the middle 80% of its filled states, over all its element's atoms, and its marks are the means around their 10% and 90% points. Its count includes its share of the bonds, so a formally empty shell has one too.", "In reality the 5f states of Pa are much changed by spin–orbit coupling and by correlation, which are left out, so their figures are only a rough guide.", "The shares of the highest filled and the lowest empty state are means over any states that are degenerate with them. Those within 0.3 eV can differ, since a flatter band nearby can outweigh that state.", "The rest of the states lies in shells that aren't named, such as most elements' outer s, or in no orbital, as between the atoms. Most metals' empty p shells aren't projected on, so their neighbours' counts and shares take in part of that weight.", "The d shells of Y and Pa are wide enough to take in part of the neighbours' states, so their weight in the filled states can be too high.", "These states are calculated without spin–orbit coupling, which would split Se 4p.", "The remaining notes are on the crystal's structure and ground state.", "Few compounds of Pa have been made, so a missing competing phase is likelier than usual.", "A partly filled 5f shell has several states in r²SCAN, and a calculation can end in one that is up to 0.1 eV per atom above the lowest, with another gap and another ranking of the magnetic orders.", "r²SCAN puts the filled 5f levels of protactinium too high and the empty ones too low, so the real gap may be much wider than r²SCAN's.", "With spin–orbit coupling a gap in r²SCAN+rVV10 is usually too narrow, so it needn't be nearer the real one than the gap without.", "r²SCAN+rVV10 can choose the wrong magnetic order, or give one to a crystal that really has none."], "caution": "The crystal's structure or ground state is in some doubt; see the notes after the results.", "values": {"filled_shells": {"Y 4d": {"electrons_per_atom": 1.7, "centre_eV": null, "lower_mark_eV": null, "upper_mark_eV": -2.4}, "Pa 6d": {"electrons_per_atom": 2.4, "centre_eV": null, "lower_mark_eV": null, "upper_mark_eV": -2.7}, "Pa 5f": {"electrons_per_atom": 1.8, "centre_eV": -1.01, "lower_mark_eV": -3.0, "upper_mark_eV": 0.0}, "Se 4p": {"electrons_per_atom": 4.6, "centre_eV": -3.05, "lower_mark_eV": -4.2, "upper_mark_eV": -2.1}}, "shares_within_0.3_eV_of_the_valence_band_top_percent": {"Pa 5f": 97, "Se 4p": 1, "Y 4d": 1}, "shares_within_0.3_eV_of_the_conduction_band_bottom_percent": {"Pa 5f": 61, "Y 4d": 17, "Pa 6d": 15, "Se 4p": 4, "the rest": 3}, "shares_of_the_highest_filled_state_percent": {"Pa 5f": 98, "Se 4p": 1}, "shares_of_the_lowest_empty_state_percent": {"Pa 6d": 49, "Y 4d": 44, "Se 4p": 4, "the rest": 2}}, "structure": {"cell": {"a": 8.168, "b": 8.415, "c": 11.617}, "sites": [["Li", "4e", 0, 0.25, 0.6347], ["Y", "4c", 0.25, 0.25, 0.25], ["Pa", "4a", 0, 0, 0], ["Se", "8h", 0, 0.013, 0.2448], ["Se", "8i", 0.2406, 0.25, 0.003]], "relaxed_in": "r²SCAN+rVV10", "starting_structure": "a calculated one from the Alexandria database"}, "ground_state": {"method": "r²SCAN+rVV10", "program": "our DFT code", "energy_above_hull_meV_per_atom": 45, "magnetic_order": "antiferromagnetic"}, "notes_on_the_results": {"notes": ["Part of Y 4d lies far down, among the s bands, which pull its lower mark down to −11.6 eV, and can pull its centre too, which comes out at −3.94 eV, so neither is given as a value.", "Part of Pa 6d lies far down, among the s bands, which pull its lower mark down to −13.2 eV, and can pull its centre too, which comes out at −4.78 eV, so neither is given as a value.", "Energies are from the valence-band top, and states are counted down to −12 eV, or −17 for Y 4d, Pa 6d and Se 4p. A shell may have gaps between its marks, so its centre is a mean and needn't be a level. Weight in a distant band can pull a mark far out, and the centre too.", "The remaining notes are on the crystal's structure and ground state.", "The ground state's moments on protactinium are the spins alone, without the orbital moments that spin–orbit coupling brings. The real moments on protactinium, and their order, may be quite different, or they may vanish.", "The ground state's band edges weren't searched for again with spin–orbit coupling, so its gap with that may be too wide."]}, "run_times": {"this_property": ["Our DFT code, r²SCAN+rVV10 single point with density of states (28 atoms, 48 k-points, 245-point k-mesh for the density of states, spin-polarised): 3.9 min on 16 vCPUs (Intel Xeon)."]}}